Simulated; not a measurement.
{"subject": "Diffusion of Ni along the coincidence interface of Cu(111) with Ru(0001)", "series": ["Solutes and the host's own atoms diffusing along the coincidence interface of Cu(111) with Ru(0001), in which the moving element changes", "Diffusion of Ni along interfaces of Cu (fcc), in which the liner or cap changes"], "method": "Plane-wave PAW r²SCAN, at a cutoff of 480 eV, with no spin–orbit coupling, zero-point energy, tunnelling or entropy. The periodic cell has 417 sites and one defect, 15.8 Å from its images. Its size is fixed, as are the atoms at its second interface, 14.7 Å away through the Cu and 8.7 Å on the other side. The perfect crystal's cell has 108 sites, and meshes that are about as dense. A learned potential proposed the defect's forms and the hops between them, some of several atoms at once, from 4.5 Å into the Cu, where heights are negative, to 1.0 Å beyond the interface. The guest wasn't tried on the sites of the Ru or inside that, where it may lie lower. An optimiser of ours then relaxed on r²SCAN's forces the forms that might be lowest, and the forms and saddles of the lowest routes, aiming at 0.03 eV/Å, on 2 k-points and with a Gaussian smearing of 0.25 eV. It passed by those of the host's hops that the potential, corrected by the case's DFT results, put about 0.3 eV or more under their route's top. Hops in which atoms pass from site to site in a ring round the cell were left out. Each relaxed hop was traced from end to end, in steps that move no atom by more than about 1 Å, so a short one may have no points but its ends and its top. No frequencies were calculated. Each energy is a single point on 12 k-points, with a search for lower electronic states, extrapolated from a smearing of 0.15 eV. There the program solves a few k-points and interpolates to the rest, and the search's trials take a coarser mesh. The other methods are such single points on r²SCAN's deciding structures, on 12 k-points, scaled to their own volume of Cu: PBEsol (360 eV, lengths × 0.9964) and RPBE (360 eV, lengths × 1.0269). Lengths, charges and moments are r²SCAN's. A route is a chain of hops that carries Ni on without end, at least partly along the named direction, and its migration barrier is its highest point over that defect's lowest form. A guest and its vacancy or extra atom travel together, within about half the cell's width, so routes on which they part are left out. Each activation energy counts from the lowest state in its own cell, so where the interface binds the mover it can have a higher one than the crystal and still carry more. An activation energy adds the cost of forming that defect from the lowest state of Ni in the same cell, with the host's atoms taken from or given to the perfect crystal.", "known_errors": "In random cases without a gap, a second search, twice as hard and on another potential, changed the easiest direction's value by 0.03 eV on average (2% of the mean value), and by over 0.1 eV in 4 of 32, and the other direction's by 0.02 eV on average (1% of the mean value), and by over 0.1 eV in 3 of 32. In tests, mostly of metals' grain boundaries, a new search in a cell of about twice the area changed the easiest direction's value by 0.15 eV on average (8% of the mean value), and by over 0.1 eV in 7 of 12, and the other direction's by 0.13 eV on average (6% of the mean value), and by over 0.1 eV in 3 of 11. One ordered boundary or interface at 0 K isn't a real one, which is more disordered and has many routes.", "lab_check": "This sort missed its lab check, of activation energies along wires' interfaces. Differences between liners or caps were off by 0.39 eV, or 128% of their measured size. Real liners and caps are often amorphous, and ours are crystals.", "clean_interface": {"method": "r²SCAN", "surface_cells_of_wire_and_partner": [13, 12], "angle_between_their_shortest_lattice_vectors_deg": 16.1, "wire_strain_percent": 0, "partner_principal_strains_percent": [-2.7, -2.7], "wire_thickness_A": 14.7, "partner_thickness_A": 8.7, "wire_atoms_in_a_full_layer": 13, "wire_atoms_added_at_the_interface": 0, "wires_outer_layers": [{"atoms": 13, "spacing_from_the_partners_first_layer_A": 2.29}], "pairs_across_the_interface": {"Cu-Ru": {"shortest_A": 2.47, "within_3.34_A": {"pairs_per_nm2": 58.4, "mean_A": 2.85}}}, "work_of_separation_J_m2": 3.27, "work_of_parting_one_layer_within_the_wire_J_m2": 3.22, "found_by": "learned potentials' searches over translations and the number of the wire's atoms, with the lowest forms relaxed in r²SCAN. The orientation and termination were chosen, and the interface was kept sharp."}, "doubts": ["This cell has three times the area of our usual one for this interface, in which a defect can join its own image, so other movers' values in that one aren't strictly comparable."], "in_the_perfect_crystal": [{"defect": "Ni on a site", "searched": {"PET-MAD": {"starts": 5, "forms": 1}, "r²SCAN": {"forms": 1}}, "forms": [{"form": "A", "Ni": {"neighbours_A": {"Cu": [2.51, 2.51, 2.51, 2.51, 2.52, 2.52, 2.52, 2.52, 2.52, 2.52, 2.52, 2.52]}, "next_atom_beyond_those_A": 3.57, "Voronoi_volume_A3": 11.3, "from_the_nearest_Cu_site_A": 0.0, "Bader_charge_e": -0.08, "moment_muB": -0.0}, "over_the_lowest_form_eV": {"r²SCAN": 0.0}}], "lowest_form_over_the_lowest_state_of_Ni_here_eV": {"r²SCAN": 0.0, "PBEsol": 0.0, "RPBE": 0.0}}, {"defect": "Ni in place of Cu, with one Cu vacancy", "searched": {"PET-MAD": {"starts": 20, "forms": 6, "paths": 10}, "r²SCAN": {"forms": 6, "paths": 2}}, "forms": [{"form": "A", "Ni": {"neighbours_A": {"Cu": [2.51, 2.51, 2.51, 2.51, 2.51, 2.51, 2.51, 2.51, 2.52, 2.52, 2.52, 2.52]}, "next_atom_beyond_those_A": 3.57, "Voronoi_volume_A3": 11.2, "from_the_nearest_Cu_site_A": 0.01, "Bader_charge_e": -0.09, "moment_muB": 0.0}, "emptiest_Cu_site_before_it_was_emptied": {"neighbours_A": {"Cu": [2.53, 2.53, 2.53, 2.53, 2.53, 2.53, 2.53, 2.53, 2.53, 2.53, 2.53, 2.53]}, "next_atom_beyond_those_A": 3.58, "Voronoi_volume_A3": 11.4}, "nearest_atom_to_that_site_now_A": 2.49, "Ni_to_that_A": 3.57, "over_the_lowest_form_eV": {"r²SCAN": 0.0}}, {"form": "B", "Ni": {"neighbours_A": {"Cu": [2.51, 2.51, 2.51, 2.51, 2.51, 2.51, 2.52, 2.52, 2.52, 2.52, 2.52, 2.54]}, "next_atom_beyond_those_A": 3.57, "Voronoi_volume_A3": 11.3, "from_the_nearest_Cu_site_A": 0.0, "Bader_charge_e": -0.08, "moment_muB": 0.0}, "emptiest_Cu_site_before_it_was_emptied": {"neighbours_A": {"Cu": [2.53, 2.53, 2.53, 2.53, 2.53, 2.53, 2.53, 2.53, 2.53, 2.53, 2.53, 2.53]}, "next_atom_beyond_those_A": 3.58, "Voronoi_volume_A3": 11.4}, "nearest_atom_to_that_site_now_A": 2.49, "Ni_to_that_A": 5.06, "over_the_lowest_form_eV": {"r²SCAN": 0.04}}, {"form": "C", "Ni": {"neighbours_A": {"Cu": [2.49, 2.49, 2.49, 2.49, 2.51, 2.51, 2.51, 2.51, 2.51, 2.51, 2.51]}, "next_atom_beyond_those_A": 3.56, "Voronoi_volume_A3": 11.9, "from_the_nearest_Cu_site_A": 0.0, "Bader_charge_e": -0.08, "moment_muB": -0.0}, "emptiest_Cu_site_before_it_was_emptied": {"neighbours_A": {"Cu": [2.53, 2.53, 2.53, 2.53, 2.53, 2.53, 2.53, 2.53, 2.53, 2.53, 2.53, 2.53]}, "next_atom_beyond_those_A": 3.58, "Voronoi_volume_A3": 11.4}, "nearest_atom_to_that_site_now_A": 2.48, "Ni_to_that_A": 2.53, "over_the_lowest_form_eV": {"r²SCAN": 0.09}}], "lowest_form_over_the_lowest_state_of_Ni_here_eV": {"r²SCAN": 1.14, "PBEsol": 1.24, "RPBE": 0.99}, "main_hops": [{"hop": 1, "between_forms": ["C", "C"], "atoms_that_move_A": [["Ni", 2.52]], "Ni_at_the_top": {"neighbours_A": {"Cu": [2.33, 2.33, 2.33, 2.33, 2.69, 2.7, 2.7, 2.7]}, "next_atom_beyond_those_A": 3.3, "Voronoi_volume_A3": 14.2, "Bader_charge_e": 0.02, "moment_muB": -0.0}, "top_over_its_two_ends_eV": {"r²SCAN": [1.05, 1.05]}, "top_over_the_lowest_form_eV": {"r²SCAN": 1.14}}], "lowest_route_in_any_direction": {"hops_in_a_repeat": 5, "repeat_A": 2.53, "highest_hop": 1, "migration_barrier_eV": {"r²SCAN": 1.14, "PBEsol": 1.14, "RPBE": 0.99}}}, {"defect": "Ni as an interstitial, or on a site beside an interstitial Cu atom", "not_calculated": "The learned potential put this defect's forms, and any routes that it found, over 1 eV above another's."}], "at_the_interface": [{"defect": "Ni on a site", "searched": {"PET-MAD": {"starts": 26, "forms": 10}, "r²SCAN": {"forms": 10}}, "forms": [{"form": "A", "Ni": {"height_A": -1.04, "neighbours_A": {"Cu": [2.46, 2.46, 2.46, 2.56, 2.56, 2.57, 2.58, 2.58, 2.59], "Ru": [2.62, 2.62, 2.63]}, "next_atom_beyond_those_A": 3.66, "Voronoi_volume_A3": 11.8, "from_the_nearest_Cu_site_A": 0.05, "Bader_charge_e": -0.07, "moment_muB": 0.0}, "over_the_lowest_form_eV": {"r²SCAN": 0.0}}, {"form": "B", "Ni": {"height_A": -1.07, "neighbours_A": {"Cu": [2.41, 2.43, 2.52, 2.52, 2.57, 2.57, 2.58, 2.59, 2.62], "Ru": [2.49, 2.62]}, "next_atom_beyond_those_A": 3.15, "Voronoi_volume_A3": 12.0, "from_the_nearest_Cu_site_A": 0.05, "Bader_charge_e": -0.05, "moment_muB": -0.0}, "over_the_lowest_form_eV": {"r²SCAN": 0.02}}, {"form": "C", "Ni": {"height_A": -3.29, "neighbours_A": {"Cu": [2.48, 2.48, 2.48, 2.49, 2.5, 2.5, 2.51, 2.51, 2.51, 2.55, 2.55, 2.55]}, "next_atom_beyond_those_A": 3.53, "Voronoi_volume_A3": 11.1, "from_the_nearest_Cu_site_A": 0.01, "Bader_charge_e": -0.08, "moment_muB": 0.0}, "over_the_lowest_form_eV": {"r²SCAN": 0.07}}], "lowest_form_over_the_lowest_state_of_Ni_here_eV": {"r²SCAN": 0.0, "PBEsol": 0.0, "RPBE": 0.0}}, {"defect": "Ni in place of Cu, with one Cu vacancy", "searched": {"PET-MAD": {"starts": 280, "forms": 255, "paths": 191}, "r²SCAN": {"forms": 23, "paths": 8}}, "forms": [{"form": "A", "Ni": {"height_A": -1.04, "neighbours_A": {"Cu": [2.41, 2.51, 2.53, 2.53, 2.55, 2.59, 2.59, 2.6, 2.61], "Ru": [2.53, 2.65, 2.79]}, "next_atom_beyond_those_A": 3.55, "Voronoi_volume_A3": 12.0, "from_the_nearest_Cu_site_A": 0.11, "Bader_charge_e": -0.05, "moment_muB": -0.0}, "emptiest_Cu_site_before_it_was_emptied": {"height_A": -1.24, "neighbours_A": {"Cu": [2.44, 2.46, 2.49, 2.51, 2.51, 2.51, 2.53, 2.59, 2.6], "Ru": [2.47]}, "next_atom_beyond_those_A": 3.17, "Voronoi_volume_A3": 12.2}, "nearest_atom_to_that_site_now_A": 2.25, "Ni_to_that_A": 4.32, "over_the_lowest_form_eV": {"r²SCAN": 0.0}}, {"form": "B", "Ni": {"height_A": -1.03, "neighbours_A": {"Cu": [2.45, 2.47, 2.54, 2.55, 2.55, 2.57, 2.57, 2.57, 2.62], "Ru": [2.58, 2.61, 2.67]}, "next_atom_beyond_those_A": 3.65, "Voronoi_volume_A3": 11.9, "from_the_nearest_Cu_site_A": 0.1, "Bader_charge_e": -0.06, "moment_muB": 0.0}, "emptiest_Cu_site_before_it_was_emptied": {"height_A": -1.24, "neighbours_A": {"Cu": [2.44, 2.46, 2.49, 2.51, 2.51, 2.51, 2.53, 2.59, 2.6], "Ru": [2.47]}, "next_atom_beyond_those_A": 3.17, "Voronoi_volume_A3": 12.2}, "nearest_atom_to_that_site_now_A": 2.31, "Ni_to_that_A": 4.84, "over_the_lowest_form_eV": {"r²SCAN": 0.01}}, {"form": "C", "Ni": {"height_A": -1.04, "neighbours_A": {"Cu": [2.42, 2.47, 2.55, 2.56, 2.56, 2.57, 2.59, 2.59, 2.61], "Ru": [2.51, 2.7, 2.74]}, "next_atom_beyond_those_A": 3.55, "Voronoi_volume_A3": 12.0, "from_the_nearest_Cu_site_A": 0.12, "Bader_charge_e": -0.05, "moment_muB": -0.0}, "emptiest_Cu_site_before_it_was_emptied": {"height_A": -1.24, "neighbours_A": {"Cu": [2.44, 2.46, 2.49, 2.51, 2.51, 2.51, 2.53, 2.59, 2.6], "Ru": [2.47]}, "next_atom_beyond_those_A": 3.17, "Voronoi_volume_A3": 12.2}, "nearest_atom_to_that_site_now_A": 2.25, "Ni_to_that_A": 4.54, "over_the_lowest_form_eV": {"r²SCAN": 0.01}}, {"form": "D", "Ni": {"height_A": -1.02, "neighbours_A": {"Cu": [2.46, 2.5, 2.52, 2.53, 2.53, 2.56, 2.6, 2.65], "Ru": [2.56, 2.6, 2.69]}, "next_atom_beyond_those_A": 3.57, "Voronoi_volume_A3": 12.9, "from_the_nearest_Cu_site_A": 0.15, "Bader_charge_e": -0.04, "moment_muB": -0.0}, "emptiest_Cu_site_before_it_was_emptied": {"height_A": -1.15, "neighbours_A": {"Cu": [2.44, 2.46, 2.47, 2.48, 2.52, 2.6, 2.6, 2.61, 2.63], "Ru": [2.51, 2.84, 3.04]}, "next_atom_beyond_those_A": 3.45, "Voronoi_volume_A3": 12.2}, "nearest_atom_to_that_site_now_A": 2.26, "Ni_to_that_A": 2.36, "over_the_lowest_form_eV": {"r²SCAN": 0.28}}, {"form": "E", "Ni": {"height_A": -1.09, "neighbours_A": {"Cu": [2.4, 2.48, 2.51, 2.52, 2.55, 2.64, 2.65, 2.66], "Ru": [2.43, 2.73]}, "next_atom_beyond_those_A": 3.04, "Voronoi_volume_A3": 13.3, "from_the_nearest_Cu_site_A": 0.12, "Bader_charge_e": -0.03, "moment_muB": 0.0}, "emptiest_Cu_site_before_it_was_emptied": {"height_A": -1.08, "neighbours_A": {"Cu": [2.47, 2.47, 2.47, 2.55, 2.55, 2.55, 2.6, 2.6, 2.6], "Ru": [2.68, 2.68, 2.68]}, "next_atom_beyond_those_A": 3.63, "Voronoi_volume_A3": 12.0}, "nearest_atom_to_that_site_now_A": 2.31, "Ni_to_that_A": 2.36, "over_the_lowest_form_eV": {"r²SCAN": 0.57}}], "lowest_form_over_the_lowest_state_of_Ni_here_eV": {"r²SCAN": 0.84, "PBEsol": 0.94, "RPBE": 0.8}, "main_hops": [{"hop": 1, "between_forms": ["one that isn't listed", "one that isn't listed"], "atoms_that_move_A": [["Cu", 2.0]], "Cu_at_the_top": {"height_A": -1.06, "neighbours_A": {"Cu": [2.35, 2.39, 2.45, 2.67, 2.73, 2.93], "Ru": [2.57, 2.61]}, "next_atom_beyond_those_A": 3.03, "Voronoi_volume_A3": 15.0, "Bader_charge_e": 0.09, "moment_muB": 0.0}, "top_over_the_lowest_form_eV": {"r²SCAN": 0.74}}, {"hop": 2, "between_forms": ["one that isn't listed", "one that isn't listed"], "atoms_that_move_A": [["Cu", 2.13]], "Cu_at_the_top": {"height_A": -1.06, "neighbours_A": {"Cu": [2.34, 2.39, 2.42], "Ru": [2.47]}, "next_atom_beyond_those_A": 2.72, "Voronoi_volume_A3": 14.9, "Bader_charge_e": 0.1, "moment_muB": 0.0}, "top_over_the_lowest_form_eV": {"r²SCAN": 0.77}}, {"hop": 3, "between_forms": ["E", "one that isn't listed"], "atoms_that_move_A": [["Cu", 2.18]], "Cu_at_the_top": {"height_A": -1.05, "neighbours_A": {"Cu": [2.36, 2.37, 2.4, 2.76, 2.79], "Ru": [2.56, 2.68, 2.71]}, "next_atom_beyond_those_A": 3.12, "Voronoi_volume_A3": 14.8, "Bader_charge_e": 0.09, "moment_muB": -0.0}, "top_over_the_lowest_form_eV": {"r²SCAN": 0.79}}, {"hop": 4, "between_forms": ["E", "D"], "atoms_that_move_A": [["Ni", 2.25]], "Ni_at_the_top": {"height_A": -0.96, "neighbours_A": {"Cu": [2.37, 2.39, 2.4, 2.85, 2.87], "Ru": [2.48, 2.59, 2.61]}, "next_atom_beyond_those_A": 3.02, "Voronoi_volume_A3": 14.5, "Bader_charge_e": 0.03, "moment_muB": 0.0}, "top_over_its_two_ends_eV": {"r²SCAN": [0.32, 0.61]}, "top_over_the_lowest_form_eV": {"r²SCAN": 0.89}}], "lowest_route_along_[-101]": {"hops_in_a_repeat": 22, "repeat_A": {"[-101]": 6.32, "[1-21]": 6.57}, "highest_hop": 4, "migration_barrier_eV": {"r²SCAN": 0.89, "PBEsol": 0.89, "RPBE": 0.77}}, "lowest_route_along_[1-21]": {"hops_in_a_repeat": 22, "repeat_A": {"[-101]": 6.32, "[1-21]": 6.57}, "highest_hop": 4, "migration_barrier_eV": {"r²SCAN": 0.89, "PBEsol": 0.89, "RPBE": 0.77}}}, {"defect": "Ni as an interstitial, or on a site beside an interstitial Cu atom", "searched": {"PET-MAD": {"starts": 190, "forms": 70, "paths": 551}, "r²SCAN": {"forms": 16, "paths": 9, "further_tops_looked_at": 19}}, "forms": [{"form": "A", "Ni": {"height_A": -0.8, "neighbours_A": {"Cu": [2.2, 2.21, 2.21, 2.38, 2.81, 2.81, 2.83], "Ru": [2.48, 2.49, 2.49]}, "next_atom_beyond_those_A": 3.53, "Voronoi_volume_A3": 11.2, "from_the_nearest_Cu_site_A": 1.52, "Bader_charge_e": -0.08, "moment_muB": 0.0}, "over_the_lowest_form_eV": {"r²SCAN": 0.0}}, {"form": "B", "Ni": {"height_A": -0.89, "neighbours_A": {"Cu": [2.19, 2.19, 2.2]}, "next_atom_beyond_those_A": 2.49, "Voronoi_volume_A3": 11.1, "from_the_nearest_Cu_site_A": 1.13, "Bader_charge_e": -0.09, "moment_muB": 0.0}, "Cu_atom_farthest_off_a_site": {"height_A": -1.17, "neighbours_A": {"Ni": [2.19], "Cu": [2.21, 2.33, 2.38, 2.39, 2.6, 2.64], "Ru": [2.53]}, "next_atom_beyond_those_A": 2.83, "Voronoi_volume_A3": 11.2, "from_the_nearest_Cu_site_A": 1.16}, "Ni_to_that_A": 2.19, "host_atoms_well_off_their_sites": 2, "over_the_lowest_form_eV": {"r²SCAN": 0.1}}, {"form": "C", "Ni": {"height_A": -1.02, "neighbours_A": {"Cu": [2.24, 2.33, 2.37, 2.44, 2.49, 2.58, 2.79, 2.82, 2.89], "Ru": [2.5, 2.63, 2.82]}, "next_atom_beyond_those_A": 3.4, "Voronoi_volume_A3": 11.6, "from_the_nearest_Cu_site_A": 0.35, "Bader_charge_e": -0.08, "moment_muB": 0.0}, "Cu_atom_farthest_off_a_site": {"height_A": -0.86, "neighbours_A": {"Cu": [2.21, 2.21, 2.22, 2.37, 2.75], "Ru": [2.53, 2.56, 2.58]}, "next_atom_beyond_those_A": 2.8, "Voronoi_volume_A3": 11.5, "from_the_nearest_Cu_site_A": 1.47}, "Ni_to_that_A": 4.27, "host_atoms_well_off_their_sites": 3, "over_the_lowest_form_eV": {"r²SCAN": 0.13}}, {"form": "D", "Ni": {"height_A": -0.99, "neighbours_A": {"Cu": [2.38, 2.42, 2.5, 2.51, 2.54, 2.55, 2.69, 2.7, 2.83], "Ru": [2.48, 2.66, 2.7]}, "next_atom_beyond_those_A": 3.22, "Voronoi_volume_A3": 12.0, "from_the_nearest_Cu_site_A": 0.22, "Bader_charge_e": -0.03, "moment_muB": -0.0}, "Cu_atom_farthest_off_a_site": {"height_A": -1.14, "neighbours_A": {"Cu": [2.2, 2.2, 2.34, 2.38, 2.63, 2.68], "Ni": [2.38], "Ru": [2.52]}, "next_atom_beyond_those_A": 2.8, "Voronoi_volume_A3": 11.2, "from_the_nearest_Cu_site_A": 1.2}, "Ni_to_that_A": 2.38, "host_atoms_well_off_their_sites": 3, "over_the_lowest_form_eV": {"r²SCAN": 0.19}}, {"form": "E", "Ni": {"height_A": -0.97, "neighbours_A": {"Cu": [2.21, 2.21, 2.21, 2.58, 2.59, 2.59, 2.7, 2.71, 2.72], "Ru": [2.61, 2.62, 2.62]}, "next_atom_beyond_those_A": 3.69, "Voronoi_volume_A3": 11.0, "from_the_nearest_Cu_site_A": 1.48, "Bader_charge_e": -0.1, "moment_muB": 0.0}, "host_atoms_well_off_their_sites": 3, "over_the_lowest_form_eV": {"r²SCAN": 0.22}}, {"form": "F", "Ni": {"height_A": -1.05, "neighbours_A": {"Cu": [2.3, 2.4, 2.54, 2.54, 2.56, 2.56, 2.56, 2.68, 2.75], "Ru": [2.46, 2.68, 2.93]}, "next_atom_beyond_those_A": 3.41, "Voronoi_volume_A3": 11.9, "from_the_nearest_Cu_site_A": 0.2, "Bader_charge_e": -0.05, "moment_muB": -0.0}, "Cu_atom_farthest_off_a_site": {"height_A": -1.14, "neighbours_A": {"Cu": [2.2, 2.2, 2.34, 2.38, 2.39, 2.63, 2.65], "Ru": [2.51]}, "next_atom_beyond_those_A": 2.84, "Voronoi_volume_A3": 11.3, "from_the_nearest_Cu_site_A": 1.16}, "Ni_to_that_A": 3.59, "host_atoms_well_off_their_sites": 3, "over_the_lowest_form_eV": {"r²SCAN": 0.23}}], "lowest_form_over_the_lowest_state_of_Ni_here_eV": {"r²SCAN": 1.92, "PBEsol": 1.98, "RPBE": 1.55}, "main_hops": [{"hop": 1, "between_forms": ["one that isn't listed", "one that isn't listed"], "atoms_that_move_A": [["Cu", 1.11], ["Cu", 1.1], ["Cu", 1.01]], "Cu_at_the_top": {"height_A": -1.07, "neighbours_A": {"Cu": [2.2, 2.2], "Ni": [2.23]}, "next_atom_beyond_those_A": 2.48, "Voronoi_volume_A3": 11.1, "Bader_charge_e": -0.04, "moment_muB": 0.0}, "top_over_the_lowest_form_eV": {"r²SCAN": 0.3}}, {"hop": 2, "between_forms": ["C", "E"], "atoms_that_move_A": [["Ni", 1.17], ["Cu", 1.09], ["Cu", 1.01]], "Ni_at_the_top": {"height_A": -1.01, "neighbours_A": {"Cu": [2.21, 2.21, 2.24, 2.5, 2.51, 2.52, 2.68, 2.76], "Ru": [2.51, 2.61, 2.87]}, "next_atom_beyond_those_A": 3.22, "Voronoi_volume_A3": 11.1, "Bader_charge_e": -0.1, "moment_muB": 0.0}, "top_over_its_two_ends_eV": {"r²SCAN": [0.18, 0.09]}, "top_over_the_lowest_form_eV": {"r²SCAN": 0.3}}, {"hop": 3, "between_forms": ["one that isn't listed", "one that isn't listed"], "atoms_that_move_A": [["Cu", 1.07], ["Ni", 1.05], ["Cu", 0.96]], "Ni_at_the_top": {"height_A": -0.92, "neighbours_A": {"Cu": [2.2, 2.21, 2.36, 2.38, 2.41], "Ru": [2.54, 2.57, 2.6]}, "next_atom_beyond_those_A": 2.9, "Voronoi_volume_A3": 11.4, "Bader_charge_e": -0.08, "moment_muB": 0.0}, "top_over_the_lowest_form_eV": {"r²SCAN": 0.31}}, {"hop": 4, "between_forms": ["D", "F"], "atoms_that_move_A": [["Cu", 1.27], ["Cu", 1.26], ["Cu", 1.25], ["Cu", 1.09], ["Cu", 0.93], ["Cu", 0.92]], "Cu_at_the_top": {"height_A": -1.14, "neighbours_A": {"Cu": [2.19, 2.22, 2.31, 2.34, 2.6], "Ni": [2.36], "Ru": [2.52]}, "next_atom_beyond_those_A": 2.77, "Voronoi_volume_A3": 11.4, "Bader_charge_e": -0.02, "moment_muB": 0.0}, "top_over_its_two_ends_eV": {"r²SCAN": [0.16, 0.12]}, "top_over_the_lowest_form_eV": {"r²SCAN": 0.34}}], "lowest_route_along_[-101]": {"hops_in_a_repeat": 18, "repeat_A": {"[-101]": 2.53, "[1-21]": 8.76}, "highest_hop": 4, "migration_barrier_eV": {"r²SCAN": 0.34, "PBEsol": 0.35, "RPBE": 0.34}}, "lowest_route_along_[1-21]": {"hops_in_a_repeat": 18, "repeat_A": {"[-101]": 2.53, "[1-21]": 8.76}, "highest_hop": 4, "migration_barrier_eV": {"r²SCAN": 0.34, "PBEsol": 0.35, "RPBE": 0.34}}}], "result": {"in the perfect crystal": {"carried_in_r²SCAN_by": "Ni in place of Cu, with one Cu vacancy", "activation_energy_eV": {"r²SCAN": 2.28, "PBEsol": 2.38, "RPBE": 1.98}}, "along [-101]": {"carried_in_r²SCAN_by": "Ni in place of Cu, with one Cu vacancy", "activation_energy_eV": {"r²SCAN": 1.73, "PBEsol": 1.83, "RPBE": 1.57}}, "along [1-21]": {"carried_in_r²SCAN_by": "Ni in place of Cu, with one Cu vacancy", "activation_energy_eV": {"r²SCAN": 1.73, "PBEsol": 1.83, "RPBE": 1.57}}, "segregation_energy_eV_negative_if_bound": {"r²SCAN": -0.04, "PBEsol": -0.04, "RPBE": -0.03}, "easiest_top_over_the_lowest_state_in_the_perfect_crystal_eV": {"r²SCAN": 1.69, "PBEsol": 1.79, "RPBE": 1.54}, "easiest_direction_less_the_perfect_crystal_eV": {"r²SCAN": -0.55, "PBEsol": -0.55, "RPBE": -0.41}, "agreement": "The methods agree on the sign. In r²SCAN, PBEsol and RPBE the activation energy is lower along the interface. They span 0.14 eV, or 25% of the largest.", "with_the_segregation_energy_counted": {"about": "That difference plus the segregation energy is the change in the activation energy of the flux of Ni, while it's dilute and in equilibrium with the perfect crystal. A strongly bound one soon fills its sites, and then gains less.", "easiest_direction_less_the_perfect_crystal_eV": {"r²SCAN": -0.59, "PBEsol": -0.59, "RPBE": -0.43}, "agreement": "The methods agree on the sign. In r²SCAN, PBEsol and RPBE that flux has a lower activation energy along the interface. They span 0.16 eV, or 27% of the largest."}, "log10_rates": {"about": "The common logarithm of (kT/h) exp(−E/kT), per second, with that activation energy as E. The prefactor is assumed, and entropies and correlation are left out, so it may be off by a few powers of ten.", "at_100_C": {"easiest direction": {"r²SCAN": -10.5, "PBEsol": -11.8, "RPBE": -8.3, "spread": 3.5}, "perfect crystal": {"r²SCAN": -17.9, "PBEsol": -19.3, "RPBE": -13.9, "spread": 5.4}}, "at_400_C": {"easiest direction": {"r²SCAN": 0.2, "PBEsol": -0.6, "RPBE": 1.4, "spread": 2.0}, "perfect crystal": {"r²SCAN": -3.9, "PBEsol": -4.7, "RPBE": -1.7, "spread": 3.0}}}}, "structures": {"of": "Ni in place of Cu, with one Cu vacancy, at the interface, relaxed in r²SCAN", "cell_A": [[-3.7923, 15.3264, 0.0], [-11.3769, -10.9474, 0.0], [0.0, 0.0, 23.3596]], "interface_at_z_A": 11.68, "symbols": "Ru Ru Ru Ru Ru Ru Ru Ru Ru Ru Ru Ru Ru Ru Ru Ru Ru Ru Ru Ru Ru Ru Ru Ru Ru Ru Ru Ru Ru Ru Ru Ru Ru Ru Ru Ru Cu Cu Cu Cu Cu Cu Cu Cu Cu Cu Cu Cu Cu Cu Cu Cu Cu Cu Cu Cu Cu Cu Cu Cu Cu Cu Cu Cu Cu Cu Cu Cu Cu Cu Cu Cu Cu Cu Cu Ru Ru Ru Ru Ru Ru Ru Ru Ru Ru Ru Ru Ru Ru Ru Ru Ru Ru Ru Ru Ru Ru Ru Ru Ru Ru Ru Ru Ru Ru Ru Ru Ru Ru Ru Ru Ru Ru Ru Ru Ru Ru Ru Ru Ru Ru Ru Ru Ru Ru Ru Ru Ru Ru Ru Ru Ru Ru Ru Ru Ru Ru Ru Ru Ru Ru Ru Ru Ru Ru Ru Ru Ru Ru Ru Ru Ru Ru Ru Ru Ru Ru Ru Ru Ru Ru Ru Ru Ru Ru Ru Ru Ru Ru Ru Ru Ru Ru Ru Ru Ru Ru Ru Ru Ru Ru Ru Ru Cu Cu Cu Cu Cu Cu Cu Cu Cu Cu Cu Cu Cu Cu Cu Cu Cu Cu Cu Cu Cu Cu Cu Cu Cu Cu Cu Cu Cu Cu Cu Cu Cu Cu Cu Cu Cu Cu Cu Cu Cu Cu Cu Cu Cu Cu Cu Cu Cu Cu Cu Cu Cu Cu Cu Cu Cu Cu Cu Cu Cu Cu Cu Cu Cu Cu Cu Cu Cu Cu Cu Cu Cu Cu Cu Cu Cu Cu Cu Cu Cu Cu Cu Cu Cu Cu Cu Cu Cu Cu Cu Cu Cu Cu Cu Cu Cu Cu Cu Cu Cu Cu Cu Cu Cu Cu Cu Cu Cu Cu Cu Cu Cu Cu Cu Cu Cu Cu Cu Cu Cu Cu Cu Cu Cu Cu Cu Cu Cu Cu Cu Cu Cu Cu Cu Cu Cu Cu Cu Cu Cu Cu Cu Cu Cu Cu Cu Cu Cu Cu Cu Cu Cu Cu Cu Cu Cu Cu Cu Cu Cu Cu Cu Cu Cu Cu Cu Cu Cu Cu Cu Cu Cu Cu Cu Cu Cu Cu Cu Cu Cu Cu Cu Cu Cu Cu Cu Cu Cu Cu Cu Cu Cu Cu Cu Cu Cu Cu Cu Cu Cu Cu Cu Cu Cu Cu Cu Cu Cu Cu Cu Cu Cu Cu Cu Cu Cu Cu Cu Cu Cu Cu Cu Cu Cu Cu Cu Cu Cu Cu Cu Cu Ni", "lowest_form_A": [[-15.15, 4.38, 19.22], [-3.14, 3.22, 19.2], [-2.56, 0.69, 19.21], [-8.22, 4.76, 19.21], [-5.67, 4.04, 19.2], [-5.11, 1.44, 19.2], [-10.78, 5.44, 19.21], [-7.6, 2.21, 19.21], [-6.98, -0.37, 19.22], [-12.61, 3.62, 19.21], [-10.09, 2.89, 19.21], [-9.49, 0.32, 19.22], [-6.3, 6.56, 19.22], [5.71, 5.42, 19.2], [6.29, 2.88, 19.21], [0.62, 6.95, 19.21], [3.18, 6.23, 19.2], [3.74, 3.63, 19.2], [-1.93, 7.63, 19.21], [1.25, 4.4, 19.21], [1.86, 1.82, 19.22], [-3.76, 5.81, 19.21], [-1.25, 5.08, 19.21], [-0.64, 2.51, 19.22], [-12.62, 13.13, 19.22], [-0.62, 11.98, 19.2], [-0.04, 9.44, 19.21], [-5.7, 13.52, 19.21], [-3.14, 12.8, 19.2], [-2.58, 10.2, 19.2], [-8.25, 14.2, 19.21], [-5.07, 10.97, 19.21], [-4.46, 8.39, 19.22], [-10.09, 12.38, 19.21], [-7.57, 11.64, 19.21], [-6.96, 9.08, 19.22], [-2.05, 1.56, 21.5], [-12.31, 1.55, 21.6], [-13.63, 3.63, 21.5], [-8.44, -0.75, 21.44], [-9.72, 1.51, 21.48], [-11.02, 3.68, 21.46], [-5.84, -0.76, 21.48], [-7.1, 1.33, 21.5], [-8.45, 3.56, 21.46], [-3.31, -0.72, 21.46], [-4.51, 1.46, 21.6], [-5.96, 3.51, 21.6], [-7.22, 5.77, 21.48], [6.8, 3.75, 21.5], [-3.46, 3.74, 21.6], [-4.78, 5.82, 21.5], [0.41, 1.44, 21.44], [-0.87, 3.7, 21.48], [-2.17, 5.87, 21.46], [3.01, 1.43, 21.48], [1.75, 3.52, 21.5], [0.4, 5.75, 21.46], [5.54, 1.46, 21.46], [4.34, 3.64, 21.6], [2.89, 5.7, 21.6], [1.63, 7.96, 21.48], [0.48, 10.32, 21.5], [-9.78, 10.31, 21.6], [-11.1, 12.38, 21.5], [-5.91, 8.01, 21.44], [-7.19, 10.26, 21.48], [-8.49, 12.44, 21.46], [-3.31, 8.0, 21.48], [-4.57, 10.09, 21.5], [-5.92, 12.32, 21.46], [-0.78, 8.03, 21.46], [-1.98, 10.21, 21.6], [-3.43, 12.26, 21.6], [-4.69, 14.53, 21.48], [-1.04, 1.06, 12.82], [-4.25, 4.37, 12.84], [-3.56, 1.82, 12.83], [-9.25, 5.82, 12.84], [-6.76, 5.05, 12.83], [-6.13, 2.51, 12.83], [-5.48, 0.01, 12.83], [-8.68, 3.23, 12.84], [-8.05, 0.7, 12.81], [-7.39, -1.82, 12.81], [-11.21, 4.04, 12.83], [-10.58, 1.46, 12.82], [-6.33, 6.54, 14.94], [-3.18, 3.26, 14.96], [-2.54, 0.71, 14.94], [-8.23, 4.72, 14.92], [-5.7, 3.99, 14.96], [-5.07, 1.45, 14.96], [-10.76, 5.46, 14.92], [-7.6, 2.17, 14.94], [-6.97, -0.38, 14.94], [-12.66, 3.63, 14.94], [-10.14, 2.9, 14.92], [-9.5, 0.34, 14.94], [-1.07, 1.07, 17.1], [-4.22, 4.36, 17.12], [-3.6, 1.8, 17.12], [-9.28, 5.81, 17.08], [-6.76, 5.09, 17.1], [-6.13, 2.54, 17.12], [-5.49, -0.02, 17.1], [-8.65, 3.27, 17.08], [-8.02, 0.72, 17.1], [-13.7, 4.73, 17.1], [-11.17, 4.0, 17.08], [-10.54, 1.44, 17.1], [7.81, 3.25, 12.82], [4.59, 6.56, 12.83], [5.28, 4.01, 12.83], [-0.43, 8.01, 12.72], [2.09, 7.24, 12.81], [2.72, 4.7, 12.83], [3.38, 2.2, 12.83], [0.15, 5.41, 12.82], [0.81, 2.89, 12.81], [1.46, 0.37, 12.81], [-2.37, 6.22, 12.83], [-1.73, 3.63, 12.83], [2.51, 8.73, 14.93], [5.66, 5.45, 14.96], [6.31, 2.9, 14.94], [0.61, 6.92, 14.88], [3.15, 6.18, 14.96], [3.78, 3.64, 14.96], [-1.91, 7.65, 14.9], [1.25, 4.36, 14.93], [1.88, 1.81, 14.94], [-3.81, 5.82, 14.95], [-1.29, 5.09, 14.92], [-0.65, 2.53, 14.94], [7.78, 3.26, 17.1], [4.63, 6.55, 17.11], [5.25, 3.99, 17.11], [-0.43, 8.0, 17.06], [2.09, 7.28, 17.09], [2.72, 4.73, 17.11], [3.36, 2.17, 17.1], [0.2, 5.47, 17.07], [0.83, 2.91, 17.1], [-4.85, 6.92, 17.1], [-2.32, 6.19, 17.07], [-1.69, 3.63, 17.1], [1.49, 9.81, 12.8], [-1.72, 13.12, 12.81], [-1.04, 10.58, 12.81], [-6.72, 14.58, 12.84], [-4.22, 13.81, 12.83], [-3.6, 11.27, 12.84], [-2.96, 8.78, 12.83], [-6.16, 11.99, 12.84], [-5.52, 9.46, 12.82], [-4.86, 6.93, 12.82], [-8.69, 12.79, 12.83], [-8.05, 10.21, 12.83], [-3.8, 15.3, 14.94], [-0.65, 12.02, 14.96], [-0.02, 9.46, 14.9], [-5.7, 13.48, 14.92], [-3.17, 12.75, 14.96], [-2.54, 10.21, 14.95], [-8.23, 14.22, 14.92], [-5.07, 10.93, 14.94], [-4.44, 8.38, 14.95], [-10.13, 12.39, 14.94], [-7.61, 11.66, 14.93], [-6.97, 9.1, 14.94], [1.46, 9.83, 17.1], [-1.69, 13.12, 17.12], [-1.06, 10.55, 17.11], [-6.76, 14.57, 17.08], [-4.22, 13.85, 17.1], [-3.6, 11.3, 17.12], [-2.96, 8.74, 17.09], [-6.13, 12.03, 17.08], [-5.49, 9.48, 17.1], [-11.18, 13.48, 17.1], [-8.64, 12.76, 17.08], [-8.02, 10.2, 17.1], [-0.81, 0.7, 0.18], [-10.95, 0.73, 0.23], [-12.22, 2.95, 0.24], [-7.14, -1.46, 0.18], [-8.44, 0.7, 0.18], [-9.7, 2.9, 0.2], [-10.92, 5.11, 0.19], [-5.87, 0.7, 0.22], [-7.18, 2.86, 0.24], [-8.41, 5.06, 0.19], [-3.3, 0.7, 0.23], [-4.62, 2.9, 0.28], [-5.9, 5.07, 0.23], [-14.7, 4.36, 2.27], [-9.66, -0.04, 2.27], [-10.93, 2.17, 2.28], [-12.18, 4.38, 2.28], [-7.14, -0.02, 2.27], [-8.42, 2.15, 2.28], [-9.66, 4.35, 2.26], [-4.59, -0.02, 2.28], [-5.88, 2.16, 2.3], [-7.13, 4.34, 2.28], [-2.06, -0.04, 2.27], [-3.33, 2.16, 2.3], [-4.6, 4.36, 2.3], [-10.91, 3.62, 4.33], [-5.85, -0.75, 4.34], [-7.13, 1.43, 4.35], [-8.39, 3.61, 4.33], [-3.32, -0.76, 4.33], [-4.59, 1.43, 4.35], [-5.85, 3.62, 4.35], [-7.1, 5.8, 4.34], [-2.05, 1.42, 4.35], [-12.17, 1.43, 4.36], [-13.43, 3.63, 4.35], [-8.38, -0.76, 4.34], [-9.65, 1.42, 4.34], [-9.64, 2.87, 6.39], [-10.9, 5.08, 6.38], [-5.86, 0.71, 6.41], [-7.11, 2.89, 6.41], [-8.36, 5.08, 6.38], [-3.31, 0.69, 6.4], [-4.58, 2.88, 6.42], [-5.82, 5.08, 6.41], [-0.77, 0.7, 6.41], [-10.9, 0.67, 6.42], [-12.15, 2.88, 6.41], [-7.09, -1.49, 6.42], [-8.38, 0.69, 6.42], [-8.35, 2.16, 8.47], [-9.61, 4.33, 8.4], [-4.6, -0.03, 8.44], [-5.84, 2.18, 8.49], [-7.06, 4.38, 8.44], [-2.04, -0.03, 8.44], [-3.32, 2.14, 8.49], [-4.54, 4.34, 8.49], [-14.64, 4.36, 8.5], [-9.62, -0.07, 8.51], [-10.88, 2.1, 8.48], [-12.13, 4.32, 8.46], [-7.1, -0.03, 8.5], [-7.13, 5.93, 10.52], [-9.5, 1.42, 10.55], [-13.36, 3.55, 10.56], [-5.85, -0.9, 10.53], [-10.77, 3.49, 10.46], [-3.38, -0.79, 10.42], [-7.04, 1.45, 10.57], [-4.64, 1.38, 10.57], [-8.26, 3.72, 10.45], [-2.11, 1.44, 10.55], [-5.79, 3.7, 10.58], [-8.34, -0.76, 10.59], [8.04, 2.88, 0.18], [-2.1, 2.92, 0.23], [-3.37, 5.14, 0.24], [1.7, 0.73, 0.18], [0.41, 2.89, 0.18], [-0.86, 5.1, 0.2], [-2.07, 7.3, 0.2], [2.98, 2.89, 0.22], [1.66, 5.05, 0.24], [0.44, 7.25, 0.2], [5.54, 2.89, 0.23], [4.23, 5.09, 0.28], [2.95, 7.26, 0.23], [-5.86, 6.54, 2.26], [-0.82, 2.16, 2.27], [-2.08, 4.36, 2.29], [-3.34, 6.57, 2.28], [1.71, 2.17, 2.27], [0.43, 4.35, 2.28], [-0.81, 6.54, 2.27], [4.25, 2.17, 2.28], [2.97, 4.35, 2.3], [1.72, 6.53, 2.28], [6.79, 2.15, 2.27], [5.52, 4.35, 2.3], [4.25, 6.55, 2.3], [-2.06, 5.82, 4.34], [2.99, 1.44, 4.34], [1.72, 3.62, 4.35], [0.46, 5.81, 4.34], [5.53, 1.43, 4.33], [4.26, 3.62, 4.35], [3.0, 5.81, 4.35], [1.74, 8.0, 4.35], [6.8, 3.61, 4.34], [-3.32, 3.62, 4.36], [-4.58, 5.82, 4.35], [0.47, 1.44, 4.34], [-0.8, 3.61, 4.35], [-0.78, 5.07, 6.4], [-2.04, 7.27, 6.41], [2.99, 2.9, 6.41], [1.75, 5.09, 6.41], [0.49, 7.27, 6.4], [5.53, 2.88, 6.4], [4.28, 5.08, 6.42], [3.04, 7.27, 6.41], [8.08, 2.88, 6.41], [-2.05, 2.87, 6.42], [-3.3, 5.07, 6.41], [1.76, 0.71, 6.42], [0.47, 2.89, 6.43], [0.5, 4.38, 8.49], [-0.75, 6.55, 8.44], [4.24, 2.16, 8.44], [3.01, 4.37, 8.49], [1.8, 6.58, 8.45], [6.8, 2.16, 8.44], [5.53, 4.32, 8.48], [4.32, 6.52, 8.49], [-5.79, 6.53, 8.5], [-0.77, 2.15, 8.51], [-2.02, 4.31, 8.47], [-3.27, 6.5, 8.47], [1.74, 2.17, 8.51], [1.74, 8.14, 10.52], [-3.24, 3.58, 10.59], [-0.63, 3.63, 10.56], [-4.49, 5.76, 10.57], [2.98, 1.29, 10.53], [-1.87, 5.72, 10.47], [5.45, 1.4, 10.42], [1.8, 3.65, 10.57], [4.21, 3.57, 10.56], [0.58, 5.99, 10.47], [6.74, 3.63, 10.55], [3.06, 5.88, 10.58], [0.49, 1.43, 10.6], [1.72, 9.45, 0.18], [-8.42, 9.48, 0.22], [-9.69, 11.7, 0.24], [-4.62, 7.3, 0.18], [-5.9, 9.46, 0.18], [-7.17, 11.66, 0.2], [-8.39, 13.86, 0.19], [-3.34, 9.46, 0.23], [-4.65, 11.62, 0.24], [-5.88, 13.82, 0.2], [-0.78, 9.46, 0.24], [-2.09, 11.66, 0.29], [-3.37, 13.83, 0.23], [-12.18, 13.11, 2.27], [-7.13, 8.72, 2.27], [-8.4, 10.92, 2.28], [-9.65, 13.13, 2.27], [-4.61, 8.74, 2.27], [-5.89, 10.91, 2.28], [-7.13, 13.11, 2.27], [-2.07, 8.74, 2.29], [-3.35, 10.92, 2.31], [-4.6, 13.1, 2.28], [0.47, 8.72, 2.28], [-0.81, 10.92, 2.31], [-2.07, 13.12, 2.31], [-8.38, 12.38, 4.34], [-3.32, 8.01, 4.35], [-4.59, 10.19, 4.36], [-5.85, 12.37, 4.34], [-0.79, 8.0, 4.35], [-2.06, 10.19, 4.37], [-3.32, 12.38, 4.36], [-4.57, 14.57, 4.34], [0.47, 10.18, 4.36], [-9.64, 10.18, 4.35], [-10.9, 12.38, 4.35], [-5.85, 8.0, 4.34], [-7.12, 10.17, 4.34], [-7.09, 11.62, 6.39], [-8.36, 13.83, 6.38], [-3.31, 9.46, 6.44], [-4.57, 11.65, 6.42], [-5.82, 13.84, 6.38], [-0.78, 9.45, 6.43], [-2.04, 11.65, 6.43], [-3.28, 13.85, 6.42], [1.76, 9.44, 6.42], [-8.36, 9.43, 6.42], [-9.61, 11.63, 6.41], [-4.56, 7.27, 6.42], [-5.83, 9.44, 6.43], [-5.8, 10.91, 8.48], [-7.06, 13.08, 8.4], [-2.03, 8.7, 8.51], [-3.29, 10.92, 8.51], [-4.51, 13.14, 8.45], [0.48, 8.72, 8.49], [-0.79, 10.9, 8.52], [-2.0, 13.09, 8.51], [-12.11, 13.11, 8.5], [-7.08, 8.69, 8.51], [-8.32, 10.85, 8.46], [-9.59, 13.07, 8.46], [-4.54, 8.71, 8.52], [-4.61, 14.68, 10.52], [-9.56, 10.13, 10.59], [-6.94, 10.17, 10.56], [-10.82, 12.31, 10.56], [-3.22, 7.84, 10.55], [-8.21, 12.25, 10.47], [-4.48, 10.17, 10.58], [-2.07, 10.09, 10.57], [-5.7, 12.46, 10.46], [0.41, 10.18, 10.56], [-3.24, 12.43, 10.59], [-5.79, 7.98, 10.6], [-12.09, 1.36, 10.64]], "top_of_the_easiest_route_A": [[-15.15, 4.38, 19.22], [-3.14, 3.22, 19.2], [-2.56, 0.69, 19.21], [-8.22, 4.76, 19.21], [-5.67, 4.04, 19.2], [-5.11, 1.44, 19.2], [-10.78, 5.44, 19.21], [-7.6, 2.21, 19.21], [-6.98, -0.37, 19.22], [-12.61, 3.62, 19.21], [-10.09, 2.89, 19.21], [-9.49, 0.32, 19.22], [-6.3, 6.56, 19.22], [5.71, 5.42, 19.2], [6.29, 2.88, 19.21], [0.62, 6.95, 19.21], [3.18, 6.23, 19.2], [3.74, 3.63, 19.2], [-1.93, 7.63, 19.21], [1.25, 4.4, 19.21], [1.86, 1.82, 19.22], [-3.76, 5.81, 19.21], [-1.25, 5.08, 19.21], [-0.64, 2.51, 19.22], [-12.62, 13.13, 19.22], [-0.62, 11.98, 19.2], [-0.04, 9.44, 19.21], [-5.7, 13.52, 19.21], [-3.14, 12.8, 19.2], [-2.58, 10.2, 19.2], [-8.25, 14.2, 19.21], [-5.07, 10.97, 19.21], [-4.46, 8.39, 19.22], [-10.09, 12.38, 19.21], [-7.57, 11.64, 19.21], [-6.96, 9.08, 19.22], [-2.05, 1.56, 21.5], [-12.31, 1.55, 21.6], [-13.63, 3.63, 21.5], [-8.44, -0.75, 21.44], [-9.72, 1.51, 21.48], [-11.02, 3.68, 21.46], [-5.84, -0.76, 21.48], [-7.1, 1.33, 21.5], [-8.45, 3.56, 21.46], [-3.31, -0.72, 21.46], [-4.51, 1.46, 21.6], [-5.96, 3.51, 21.6], [-7.22, 5.77, 21.48], [6.8, 3.75, 21.5], [-3.46, 3.74, 21.6], [-4.78, 5.82, 21.5], [0.41, 1.44, 21.44], [-0.87, 3.7, 21.48], [-2.17, 5.87, 21.46], [3.01, 1.43, 21.48], [1.75, 3.52, 21.5], [0.4, 5.75, 21.46], [5.54, 1.46, 21.46], [4.34, 3.64, 21.6], [2.89, 5.7, 21.6], [1.63, 7.96, 21.48], [0.48, 10.32, 21.5], [-9.78, 10.31, 21.6], [-11.1, 12.38, 21.5], [-5.91, 8.01, 21.44], [-7.19, 10.26, 21.48], [-8.49, 12.44, 21.46], [-3.31, 8.0, 21.48], [-4.57, 10.09, 21.5], [-5.92, 12.32, 21.46], [-0.78, 8.03, 21.46], [-1.98, 10.21, 21.6], [-3.43, 12.26, 21.6], [-4.69, 14.53, 21.48], [-1.04, 1.08, 12.82], [-4.25, 4.37, 12.82], [-3.57, 1.83, 12.83], [-9.25, 5.85, 12.84], [-6.77, 5.1, 12.7], [-6.13, 2.53, 12.82], [-5.48, 0.02, 12.83], [-8.68, 3.24, 12.81], [-8.04, 0.7, 12.81], [-7.39, -1.82, 12.81], [-11.21, 4.05, 12.83], [-10.58, 1.46, 12.82], [-6.34, 6.56, 14.92], [-3.19, 3.28, 14.96], [-2.54, 0.73, 14.95], [-8.22, 4.73, 14.89], [-5.71, 4.02, 14.92], [-5.07, 1.47, 14.95], [-10.75, 5.47, 14.92], [-7.6, 2.18, 14.92], [-6.97, -0.37, 14.94], [-12.66, 3.64, 14.94], [-10.13, 2.91, 14.92], [-9.5, 0.35, 14.94], [-1.07, 1.08, 17.1], [-4.22, 4.37, 17.11], [-3.6, 1.81, 17.11], [-9.28, 5.82, 17.08], [-6.76, 5.1, 17.09], [-6.13, 2.56, 17.11], [-5.49, -0.01, 17.1], [-8.65, 3.28, 17.07], [-8.02, 0.72, 17.09], [-13.7, 4.73, 17.1], [-11.17, 4.0, 17.08], [-10.54, 1.45, 17.1], [7.79, 3.32, 12.82], [4.61, 6.56, 12.83], [5.27, 4.02, 12.84], [-0.39, 8.03, 12.83], [2.1, 7.25, 12.83], [2.72, 4.7, 12.83], [3.37, 2.2, 12.83], [0.17, 5.43, 12.83], [0.8, 2.89, 12.82], [1.46, 0.37, 12.82], [-2.37, 6.24, 12.82], [-1.73, 3.66, 12.83], [2.52, 8.74, 14.94], [5.67, 5.47, 14.96], [6.31, 2.92, 14.95], [0.62, 6.92, 14.91], [3.15, 6.19, 14.95], [3.78, 3.65, 14.96], [-1.91, 7.66, 14.92], [1.25, 4.37, 14.93], [1.88, 1.82, 14.95], [-3.82, 5.83, 14.92], [-1.29, 5.1, 14.92], [-0.65, 2.55, 14.94], [7.79, 3.26, 17.1], [4.63, 6.56, 17.12], [5.25, 3.99, 17.12], [-0.43, 8.01, 17.08], [2.09, 7.29, 17.1], [2.72, 4.74, 17.11], [3.36, 2.17, 17.1], [0.19, 5.47, 17.08], [0.83, 2.91, 17.1], [-4.85, 6.92, 17.1], [-2.33, 6.19, 17.07], [-1.7, 3.64, 17.1], [1.49, 9.83, 12.82], [-1.72, 13.13, 12.83], [-1.04, 10.58, 12.83], [-6.71, 14.61, 12.84], [-4.21, 13.82, 12.84], [-3.6, 11.27, 12.83], [-2.96, 8.77, 12.82], [-6.15, 12.03, 12.85], [-5.51, 9.48, 12.84], [-4.86, 6.95, 12.76], [-8.68, 12.82, 12.82], [-8.05, 10.24, 12.83], [-3.8, 15.31, 14.94], [-0.65, 12.03, 14.96], [-0.01, 9.48, 14.94], [-5.7, 13.49, 14.92], [-3.17, 12.76, 14.96], [-2.54, 10.21, 14.96], [-8.23, 14.24, 14.92], [-5.07, 10.94, 14.93], [-4.44, 8.38, 14.94], [-10.13, 12.4, 14.94], [-7.61, 11.67, 14.93], [-6.97, 9.12, 14.96], [1.46, 9.83, 17.1], [-1.69, 13.12, 17.12], [-1.07, 10.56, 17.12], [-6.75, 14.58, 17.08], [-4.22, 13.86, 17.1], [-3.6, 11.31, 17.11], [-2.96, 8.74, 17.09], [-6.12, 12.04, 17.08], [-5.49, 9.48, 17.11], [-11.17, 13.49, 17.1], [-8.64, 12.76, 17.08], [-8.01, 10.21, 17.1], [-0.82, 0.67, 0.18], [-10.95, 0.71, 0.23], [-12.23, 2.92, 0.24], [-7.15, -1.48, 0.18], [-8.44, 0.68, 0.18], [-9.71, 2.88, 0.2], [-10.93, 5.08, 0.2], [-5.87, 0.68, 0.22], [-7.19, 2.84, 0.24], [-8.41, 5.04, 0.2], [-3.31, 0.68, 0.23], [-4.63, 2.88, 0.28], [-5.9, 5.05, 0.22], [-14.72, 4.32, 2.27], [-9.67, -0.08, 2.27], [-10.94, 2.13, 2.29], [-12.2, 4.34, 2.28], [-7.15, -0.06, 2.27], [-8.43, 2.11, 2.28], [-9.67, 4.31, 2.27], [-4.61, -0.06, 2.28], [-5.89, 2.12, 2.29], [-7.14, 4.3, 2.28], [-2.07, -0.08, 2.27], [-3.34, 2.12, 2.29], [-4.61, 4.32, 2.3], [-10.93, 3.56, 4.34], [-5.87, -0.81, 4.35], [-7.14, 1.37, 4.35], [-8.4, 3.55, 4.34], [-3.34, -0.82, 4.33], [-4.61, 1.37, 4.35], [-5.87, 3.55, 4.34], [-7.12, 5.74, 4.34], [-2.07, 1.36, 4.34], [-12.19, 1.37, 4.36], [-13.45, 3.57, 4.35], [-8.39, -0.82, 4.35], [-9.67, 1.36, 4.35], [-9.65, 2.8, 6.4], [-10.92, 5.0, 6.4], [-5.87, 0.63, 6.42], [-7.12, 2.8, 6.4], [-8.38, 4.99, 6.41], [-3.34, 0.61, 6.4], [-4.59, 2.81, 6.41], [-5.82, 4.99, 6.38], [-0.8, 0.61, 6.41], [-10.92, 0.6, 6.42], [-12.18, 2.8, 6.42], [-7.1, -1.56, 6.44], [-8.39, 0.62, 6.44], [-8.36, 2.11, 8.5], [-9.64, 4.24, 8.43], [-4.62, -0.14, 8.46], [-5.84, 2.09, 8.49], [-7.03, 4.27, 8.41], [-2.1, -0.15, 8.44], [-3.34, 2.04, 8.48], [-4.51, 4.23, 8.47], [-14.69, 4.25, 8.5], [-9.64, -0.13, 8.51], [-10.9, 2.02, 8.46], [-12.16, 4.23, 8.49], [-7.11, -0.09, 8.53], [-12.13, 1.3, 10.59], [-9.5, 1.34, 10.55], [-13.43, 3.48, 10.57], [-5.89, -0.98, 10.56], [-10.78, 3.38, 10.49], [-3.45, -1.02, 10.44], [-7.06, 1.46, 10.57], [-4.65, 1.26, 10.57], [-8.2, 3.89, 10.47], [-2.17, 1.25, 10.56], [-5.77, 3.67, 10.56], [-8.37, -0.82, 10.6], [8.03, 2.86, 0.18], [-2.1, 2.9, 0.22], [-3.38, 5.12, 0.24], [1.7, 0.71, 0.18], [0.41, 2.87, 0.18], [-0.86, 5.08, 0.2], [-2.08, 7.28, 0.19], [2.98, 2.87, 0.23], [1.66, 5.03, 0.24], [0.44, 7.23, 0.19], [5.54, 2.87, 0.24], [4.22, 5.07, 0.29], [2.95, 7.24, 0.23], [-5.87, 6.5, 2.27], [-0.82, 2.11, 2.27], [-2.09, 4.32, 2.28], [-3.34, 6.53, 2.27], [1.7, 2.13, 2.27], [0.42, 4.3, 2.28], [-0.82, 6.5, 2.26], [4.24, 2.13, 2.29], [2.97, 4.31, 2.31], [1.71, 6.49, 2.28], [6.78, 2.11, 2.28], [5.5, 4.3, 2.31], [4.24, 6.51, 2.31], [-2.07, 5.76, 4.33], [2.98, 1.38, 4.35], [1.71, 3.56, 4.35], [0.46, 5.75, 4.33], [5.51, 1.36, 4.35], [4.25, 3.55, 4.37], [2.99, 5.75, 4.36], [1.74, 7.94, 4.34], [6.78, 3.54, 4.36], [-3.34, 3.56, 4.34], [-4.59, 5.76, 4.34], [0.46, 1.37, 4.35], [-0.82, 3.55, 4.34], [-0.79, 4.99, 6.38], [-2.06, 7.2, 6.38], [2.98, 2.82, 6.42], [1.73, 5.01, 6.41], [0.48, 7.2, 6.38], [5.53, 2.78, 6.44], [4.27, 4.99, 6.44], [3.03, 7.2, 6.41], [8.06, 2.76, 6.45], [-2.06, 2.79, 6.41], [-3.3, 5.0, 6.4], [1.73, 0.63, 6.43], [0.45, 2.8, 6.42], [0.48, 4.27, 8.46], [-0.77, 6.44, 8.39], [4.21, 2.07, 8.46], [2.99, 4.29, 8.49], [1.78, 6.5, 8.43], [6.84, 1.98, 8.6], [5.52, 4.19, 8.51], [4.31, 6.43, 8.5], [-5.75, 6.38, 8.47], [-0.81, 2.03, 8.5], [-2.02, 4.2, 8.45], [-3.26, 6.43, 8.46], [1.71, 2.08, 8.51], [1.67, 8.05, 10.51], [-3.24, 3.42, 10.59], [-0.67, 3.47, 10.55], [-4.35, 5.62, 10.54], [2.88, 1.23, 10.56], [-1.88, 5.57, 10.48], [5.29, 1.27, 10.47], [1.76, 3.58, 10.56], [4.13, 3.5, 10.59], [0.58, 5.83, 10.43], [6.57, 3.38, 10.61], [3.03, 5.82, 10.57], [0.42, 1.31, 10.6], [1.71, 9.43, 0.18], [-8.43, 9.46, 0.23], [-9.7, 11.68, 0.24], [-4.62, 7.28, 0.18], [-5.91, 9.44, 0.18], [-7.18, 11.64, 0.2], [-8.4, 13.84, 0.19], [-3.34, 9.44, 0.23], [-4.66, 11.59, 0.24], [-5.88, 13.8, 0.19], [-0.78, 9.44, 0.23], [-2.1, 11.63, 0.28], [-3.37, 13.81, 0.23], [-12.18, 13.08, 2.27], [-7.15, 8.68, 2.27], [-8.41, 10.88, 2.29], [-9.66, 13.09, 2.28], [-4.62, 8.7, 2.27], [-5.9, 10.87, 2.28], [-7.14, 13.07, 2.26], [-2.08, 8.7, 2.28], [-3.36, 10.88, 2.3], [-4.61, 13.06, 2.28], [0.47, 8.68, 2.27], [-0.82, 10.87, 2.3], [-2.09, 13.08, 2.31], [-8.39, 12.32, 4.34], [-3.34, 7.95, 4.34], [-4.62, 10.12, 4.35], [-5.87, 12.31, 4.33], [-0.8, 7.94, 4.32], [-2.08, 10.13, 4.36], [-3.34, 12.32, 4.36], [-4.6, 14.5, 4.34], [0.46, 10.12, 4.35], [-9.65, 10.12, 4.37], [-10.91, 12.33, 4.36], [-5.87, 7.93, 4.35], [-7.14, 10.11, 4.35], [-7.12, 11.53, 6.39], [-8.38, 13.75, 6.4], [-3.36, 9.38, 6.42], [-4.61, 11.56, 6.41], [-5.86, 13.75, 6.38], [-0.81, 9.38, 6.4], [-2.08, 11.57, 6.43], [-3.32, 13.76, 6.41], [1.75, 9.38, 6.42], [-8.38, 9.33, 6.43], [-9.63, 11.56, 6.43], [-4.57, 7.19, 6.41], [-5.88, 9.34, 6.44], [-5.87, 10.75, 8.49], [-7.11, 12.95, 8.41], [-2.12, 8.65, 8.45], [-3.36, 10.83, 8.5], [-4.57, 13.02, 8.43], [0.45, 8.65, 8.44], [-0.83, 10.82, 8.49], [-2.04, 13.01, 8.49], [-12.12, 13.03, 8.51], [-7.12, 8.48, 8.55], [-8.35, 10.7, 8.48], [-9.59, 12.97, 8.5], [-4.63, 8.6, 8.53], [-4.69, 14.52, 10.5], [-9.61, 9.99, 10.6], [-6.95, 9.75, 10.6], [-10.86, 12.24, 10.57], [-3.42, 7.8, 10.55], [-8.21, 12.0, 10.52], [-0.92, 7.86, 10.43], [-4.52, 10.08, 10.58], [-2.12, 10.05, 10.57], [-5.75, 12.25, 10.43], [0.38, 10.11, 10.55], [-3.29, 12.36, 10.57], [-6.45, 6.77, 10.72]]}, "run_times": ["search for forms and paths on the learned potential PET-MAD, 8 runs (107 to 417 atoms): 3 to 5,309 s each on 8 vCPUs (AMD EPYC).", "search for forms and paths on the learned potential PET-MAD, 2 runs (416 to 418 atoms): 2,282 to 8,280 s each on 60 vCPUs (Intel Xeon).", "force constants on the learned potential PET-MAD, from which DFT's optimiser starts, 57 runs (416 to 418 atoms): 57 to 179 s each on 32 vCPUs (AMD EPYC, Intel Xeon).", "r²SCAN relaxations of forms, paths and saddles in the DFT code, 64 runs (416 to 418 atoms): 44 to 493 s each on one H100.", "search for forms and paths on the learned potential PET-MAD, 14 runs (416 to 418 atoms): 2 to 782 s each on 32 vCPUs (AMD EPYC, Intel Xeon).", "r²SCAN single point, with a search for lower electronic states, in the DFT code, 23 runs (416 to 418 atoms): 141 to 366 s each on one H100.", "PBEsol stresses of the perfect crystal, for its lattice, in the DFT code (1 atoms): 4 s on 16 vCPUs (AMD EPYC).", "PBEsol single point, with a search for lower electronic states, in the DFT code, 9 runs (416 to 418 atoms): 79 to 92 s each on one H100.", "RPBE stresses of the perfect crystal, for its lattice, in the DFT code (1 atoms): 5 s on 16 vCPUs (AMD EPYC).", "RPBE single point, with a search for lower electronic states, in the DFT code, 9 runs (416 to 418 atoms): 84 to 99 s each on one H100.", "r²SCAN relaxations of forms, paths and saddles in the DFT code, 8 runs (107 to 108 atoms): 525 to 1,811 s each on 8 vCPUs (AMD EPYC, Intel Xeon).", "r²SCAN single point, with a search for lower electronic states, in the DFT code, 5 runs (107 to 108 atoms): 26 to 34 s each on one H200.", "PBEsol single point, with a search for lower electronic states, in the DFT code, 4 runs (107 to 108 atoms): 20 to 27 s each on one H200.", "RPBE single point, with a search for lower electronic states, in the DFT code, 4 runs (107 to 108 atoms): 22 to 27 s each on one H200.", "r²SCAN single point, with a search for lower electronic states, in the DFT code (108 atoms): 338 s on 16 vCPUs (AMD EPYC).", "PBEsol single point, with a search for lower electronic states, in the DFT code (108 atoms): 311 s on 8 vCPUs (AMD EPYC).", "RPBE single point, with a search for lower electronic states, in the DFT code (108 atoms): 339 s on 8 vCPUs (AMD EPYC)."]}